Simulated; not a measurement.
{"formula": "C14H26CoO6", "space_group": "P-1", "property": "lattice thermal conductivity", "of": {"temperature_K": 600}, "method": {"name": "the phonons' Boltzmann equation with three-phonon, four-phonon and isotope scattering but none by spins, and wave-like tunnelling between branches, on forces from r²SCAN+rVV10", "program": "The DFT code, phono3py 4.13 and FourPhonon 1.3, with our own scripts for the force constants", "known_error": "In our tests near 300 K, some in PBEsol, crystals that were too anharmonic for this method or had imaginary modes came out at 0.3 to 4 times the measured value."}, "notes": ["The forces are those of the ferromagnetic state that was calculated, at 0 K. Heat that the spins carry is left out, and so is their scattering of phonons. That scattering would lower the lattice's part, above all where the spins are disordered. In our test at 300 K, MnF₂, MnO and MnTe, and NiO and Fe₂O₃ with a U, came out at 0.7 to 1.4 times their measured conductivities, but Cr₂O₃ at 3.4 times.", "An element's sites are numbered in the order in which the structure lists them.", "Wavevectors q are in the reciprocal axes of the conventional cell.", "The remaining notes are on the crystal's structure and ground state.", "Without a U, the gap in r²SCAN+rVV10 of a compound with moments on an open d shell can be several times too narrow.", "r²SCAN+rVV10 can choose the wrong magnetic order, or give one to a crystal that really has none."], "caution": "Some of these results are doubtful; see the notes after them.", "values": {"conductivity_W_per_m_K": null}, "structure": {"cell": {"a": 5.236, "b": 8.725, "c": 8.949, "alpha": 74.57, "beta": 80.57, "gamma": 77.87}, "sites": [["Co", "1a", 0, 0, 0], ["H", "2i", -0.0303, 0.4738, 0.6767], ["H", "2i", 0.2165, 0.786, 0.5], ["H", "2i", 0.1778, 0.1892, 0.2655], ["H", "2i", 0.2071, 0.5692, 0.815], ["H", "2i", 0.2526, 0.4585, 1.0093], ["H", "2i", 0.2629, 0.5802, 0.4914], ["H", "2i", 0.24, 0.9097, 0.6818], ["H", "2i", 0.2967, 0.147, 0.4491], ["H", "2i", 0.3736, 0.3166, 0.3012], ["H", "2i", 0.44, 0.0383, 0.7083], ["H", "2i", 0.4941, 0.7046, 0.3882], ["H", "2i", 0.4942, 0.4222, 0.8571], ["H", "2i", 0.502, 0.8506, 0.9505], ["C", "2i", -0.008, 0.3529, 0.7512], ["C", "2i", 0.1369, 0.7573, 0.284], ["C", "2i", 0.1521, 0.32, 0.8708], ["C", "2i", 0.285, 0.7018, 0.425], ["C", "2i", 0.2816, 0.4516, 0.8875], ["C", "2i", 0.3444, 0.1919, 0.3234], ["C", "2i", 0.4114, 0.9127, 0.7352], ["O", "2i", 0.1406, 0.9011, 0.2061], ["O", "2i", 0.2032, 0.1828, 0.9664], ["O", "2i", 0.3441, 0.858, 0.9002]], "relaxed_in": "r²SCAN+rVV10", "starting_structure": "a measured one from the Crystallography Open Database"}, "ground_state": {"method": "r²SCAN+rVV10", "program": "dft", "energy_above_hull_meV_per_atom": 120, "magnetic_order": "ferromagnetic", "kind_of_order_is_decided_in_this_method": false}, "notes_on_the_results": {"notes": ["The conductivity isn't settled, since the calculation gives its phonons a mean width of 69.1% of their frequencies, counting none as over 100%, which is too wide for the method, whose limit is 8%. That width may be the method's error, since the crystal has stiff bonds, with phonons up to 3322 cm⁻¹, and where such bonds swing, as in a molecular ion, this method can overstate four-phonon scattering. Without four-phonon scattering, whose calculated rates are unsure once they are so high, the mean width would be 6.2%. The fitted force constants give no imaginary phonon.", "The mesh of phonons is too coarse for it. Much of the heat would pass by tunnelling between modes, which this method overestimates in a crystal of weakly bound layers, chains or molecules. The solution itself came to 5.38 W/(m K), as a mean over directions. That and the figures below may be far off, and count as no values. In our tests, crystals that were too anharmonic mostly came out at 0.4 to 0.9 times their measured conductivities, but CuI at 4 times. The force constants were fitted to the forces in 142 randomly displaced supercells, with Born charges found by perturbation theory with PBEsol+U, on the crystal as relaxed in that, with a U of 3.32 eV on Co.", "By direction, the solution came to 4.47 W/(m K) along a, 6.66 along b and 5.05 along c, and its principal values are 3.69, 5.37 and 7.07. The lowest lies 29° from the normal to b and c. The lowest isn't settled, since much of it is tunnelling between modes, which this method overestimates across weakly bound layers or chains. The middle principal value, 5.37, may be too high, since 100% of it is tunnelling between modes, which this method overestimates across weakly bound chains or molecules.", "The heat capacity is 2.99 MJ/(m³ K). In displacements as large as classical thermal motion's, the cubic forces are 19% of the harmonic ones. The strongest bonds set that figure, which says little of a loosely held atom. Over all the modes, most of which carry little heat, the phonons' widths are on average 69.1% of their frequencies, and would be 6.2% without four-phonon scattering. Four-phonon collisions make 89% of the scattering of those that carry the heat.", "Half of the heat is carried by phonons below 29 cm⁻¹, and nine tenths below 827, in a spectrum that reaches 3322 and whose widest gap runs from 1601 to 3018. Half is carried by free paths of over 0.26 nm, in modes that hold 0.24% of the heat capacity. Half is carried by phonons that are faster than 2.0 km/s, and half by those that live longer than 0.15 ps. These medians follow whichever modes still carry the heat, so more scattering can raise them.", "By frequency, in steps of 200 cm⁻¹ from zero, the shares of the heat are 86, 1, 1, 0, 1, 1, 1 and 8%. By branch, counted from the lowest at each wavevector, the first 6 carry 33, 38, 8, 2, 2 and 1%, and the other 135 together 18%.", "These are the 8 modes with the largest shares of the heat on this mesh of 63 wavevectors, each with its number of equivalent wavevectors, its frequency, speed and lifetime, and their joint share: branch 2 at q = (1/7, 0, 0), ×2, 26 cm⁻¹, 3.0 km/s, 0.37 ps, 18.9%; branch 1 at q = (1/7, 0, 0), ×2, 17 cm⁻¹, 2.2 km/s, 0.30 ps, 8.1%; branch 2 at q = (0, 0, 1/3), ×2, 29 cm⁻¹, 2.0 km/s, 0.22 ps, 7.7%; branch 1 at q = (1/7, 0, 1/3), ×2, 29 cm⁻¹, 2.1 km/s, 0.18 ps, 6.4%; branch 1 at q = (1/7, 1/3, 0), ×2, 28 cm⁻¹, 2.0 km/s, 0.15 ps, 5.2%; branch 1 at q = (1/7, 1/3, 1/3), ×2, 27 cm⁻¹, 1.6 km/s, 0.16 ps, 3.8%; branch 3 at q = (1/7, 0, 0), ×2, 40 cm⁻¹, 3.8 km/s, 0.02 ps, 2.0%; branch 1 at q = (2/7, −1/3, 0), ×2, 42 cm⁻¹, 2.3 km/s, 0.05 ps, 1.5%. The modes nearest Γ also stand for the longer waves that the mesh misses, so their shares, and those of the lowest frequencies, depend on the mesh. The four-phonon rates are sampled at random, so the lifetime and share of a mode that is scattered mostly that way can be far off.", "It would be 4% higher without four-phonon scattering, the same with one isotope of each element, and the same by relaxation times. Tunnelling between modes gives 100% of it, or 5.4 W/(m K), which is left out of the shares of the heat above. In grains of 100 nm, whose walls scatter every phonon, it is 5.38 W/(m K), or 100% as much. That includes 5.4 W/(m K) of tunnelling, which was calculated again with the walls' scattering added to the modes' widths. Of the heat in those grains, tunnelling aside, half is carried below 29 cm⁻¹ and nine tenths below 827, and the lowest three branches carry 78%. Tunnelling isn't calculated again for the mean values without four-phonon scattering and with one isotope of each element, but is held at 5.4 W/(m K).", "By the fitted force constants, the lowest optical mode at Γ is 60 cm⁻¹, with 70% of its kinetic energy on C (19% on C4 and 16% on C5), 15% on O and 15% on H; and the lowest mode of the waves that double the cell, at q = (0, 0, 1/2), is 27 cm⁻¹, with 37% of its kinetic energy on O (14% on O2 and 13% on O3), 32% on C and 26% on Co. Under 40 cm⁻¹ the fit can be off by tens of cm⁻¹, and can hide a weak instability. A mode can be low because its atoms are heavy, so these shares needn't show which atom is held most loosely.", "At 600 K its phonons are strongly damped. Heat then also shifts their frequencies, which is left out, and can change the value by a third or more. The widths and the four-phonon share may be too high, and the conductivity too low, since the crystal has stiff bonds, with phonons up to 3322 cm⁻¹, and where such bonds swing, as in a molecular ion, this method can overstate four-phonon scattering. Hydrogen's zero-point motion is large, and its effect on the force constants is left out. In our test, r²SCAN gave LiH 1.5 times its measured conductivity, and NaH 3 times a pressed pellet's.", "In its harmonic spectrum, by frozen waves, a mode at Γ or on the zone's boundary is too soft, beside the calculation's noise, to be sure of its frequency or that it's real.", "The remaining notes are on the crystal's structure and ground state.", "Its volume ends 8% smaller than in the measured structure from which it began. The calculation leaves out thermal and zero-point expansion.", "The magnetic order is undecided, since the lowest states are too close to rank with confidence."]}, "run_times": {"this_property": ["Drawing of randomly displaced supercells: 17 s on 4 vCPUs (Intel Xeon).", "r²SCAN+rVV10 single point, 146 runs (spin-polarised): from 12 s (141 atoms, 4 k-points) to 6.6 min (235 atoms, 9 k-points) on 16 vCPUs, summing to 1.7 h.", "PBEsol+U single point, 2 runs (47 atoms, 32 k-points, spin-polarised): 12 to 15 s each on 16 vCPUs (Intel Xeon).", "PBEsol+U search for the lowest filling of the orbitals (47 atoms, 8 k-points, spin-polarised, light settings): 2.4 min on 4 vCPUs (AMD EPYC).", "PBEsol+U relaxation, 3 runs (47 atoms, spin-polarised): from 16 s (24 k-points, 2 steps) to 1.9 min (32 k-points, 18 steps) on 16 vCPUs (Intel Xeon), summing to 3.0 min.", "PBEsol+U single point with band energies, 2 runs (47 atoms, 96 k-points, spin-polarised): 33 s (bands at 15 k-points) and 47 s (bands at 68 k-points) on 16 vCPUs (Intel Xeon).", "PBEsol+U DFPT permittivity and Born charges with their ground state (47 atoms, 48 k-points, further k-points of its own for the field's response, spin-polarised): 5.2 min on 16 vCPUs (Intel Xeon).", "phono3py and FourPhonon, phonon Boltzmann transport with three-phonon scattering and randomly sampled four-phonon processes, after a fit of force constants to given forces (47 atoms, 63 three-phonon q-points): 72 min on 16 vCPUs (AMD EPYC).", "Together these used 49 vCPU-hours."]}}